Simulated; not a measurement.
{"formula": "SrCuPdF6", "space_group": "P312", "property": "effective masses", "method": {"name": "r²SCAN without spin–orbit coupling or phonons, as the bare bands' conductivity masses, averaged over each edge's carriers at 300 K", "program": "The DFT code and BoltzTraP2 26.3.1"}, "notes": ["A carrier's mass is the harmonic mean over directions.", "The distance to the next band is the least at one k-point, among the states within 0.1 eV of the edge.", "The masses are averaged over magnetic domains.", "The moments are held in their order, which a real crystal may have lost at 300 K. Another order, even of nearly the same energy, can halve or double a heavy mass.", "Values are capped at 50 mₑ. A heavier mass is only rough, and the interpolation's noise can make it far too light.", "The remaining notes are on the crystal's structure and ground state.", "r²SCAN can choose the wrong magnetic order, or give one to a crystal that really has none."], "caution": "Some of these results are doubtful; see the notes after them.", "values": {"electron_mass_mₑ": 40, "electron_masses_by_direction_mₑ": {"in the ab plane": 38, "along c": 45}, "electron_density_of_states_mass_mₑ": 15, "effective_density_of_conduction_states_at_300_K_per_cm3": 1.4e+21, "distance_to_the_next_conduction_band_of_its_spin_eV": 0.57, "hole_mass_mₑ": "over 50", "hole_masses_by_direction_mₑ": {"in the ab plane": "over 50", "along c": "over 50"}, "hole_density_of_states_mass_mₑ": 27, "effective_density_of_valence_states_at_300_K_per_cm3": 3.6e+21, "distance_to_the_next_valence_band_of_its_spin_eV": 0.5}, "structure": {"cell": {"a": 5.489, "c": 5.177}, "sites": [["Sr", "1a", 0, 0, 0], ["Cu", "1d", "1/3", "2/3", 0.5], ["Pd", "1f", "2/3", "1/3", 0.5], ["F", "6l", 0.0204, 0.3657, 0.282]], "relaxed_in": "r²SCAN", "starting_structure": "a calculated one from the Alexandria database"}, "ground_state": {"method": "r²SCAN", "program": "dft", "energy_above_hull_meV_per_atom": 66, "magnetic_order": "antiferromagnetic"}, "notes_on_the_results": {"notes": ["Holes: 120 mₑ in the ab plane and 140 along c, with a harmonic mean of 130. Their density-of-states mass, with all bands and valleys, is 27.5 mₑ. At the edge's own wavevector, the next band of its spin lies 0.57 eV lower. Among the states within 0.1 eV of the edge, that vertical distance falls to about 0.50 eV.", "The gap of these bands, 1.16 eV, is well under HSE06's, 4.12, but HSE06 can overstate the gaps of such compounds, so either may be the nearer.", "The magnetic cell is twice as large as the crystal's primitive cell. That folds the bands, so the next band can be the same one, brought from another wavevector.", "The remaining notes are on the crystal's structure and ground state.", "In its magnetic order, a distortion strains the crystal by up to 2.3% and shifts atoms by up to 0.09 Å, which is averaged out in the structure that is given.", "Without a U, the gap in r²SCAN of a compound with moments on an open d shell can be several times too narrow."], "on_the_method": {"known_error": "We have no test on magnets or on bands as narrow as its electrons' and holes', whose masses depend strongly on the functional, and whose real carriers often hop as small polarons."}}, "run_times": {"this_property": ["r²SCAN single point with band energies, 4 runs (18 atoms, 144 k-points, spin-polarised): from 32 s (bands at 40 k-points) to 2.1 min (bands at 320 k-points) on 16 vCPUs (AMD EPYC), summing to 5.3 min.", "BoltzTraP2, band interpolation and Boltzmann transport (18 atoms, 4 bands, 72 irreducible k-points): 3 s on 4 vCPUs (AMD EPYC).", "Together these used 86 vCPU-minutes."]}}